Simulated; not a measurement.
{"formula": "BaCu2Se2", "space_group": "Pnma", "property": "point defect", "of": {"defect": "Se vacancy", "site": ["Se", "4c", 0.341, 0.25, 0.4608]}, "method": {"name": "r²SCAN supercell at one k-point, searched from several starting structures in PBEsol, corrected for its size, and set against HSE06's band edges", "program": "VASP 6.6.1, with our DFT code for the band edges and the permittivity, and pydefect 0.10.1 for the correction", "known_error": "Seven anion vacancies' levels were 0.6 eV from measured ones on average; formation energies were 0.5 eV off for Schottky and Frenkel pairs, nearly all in halides, and a like calculation of neutral oxygen vacancies was 0.8 eV off."}, "notes": ["The remaining notes are on the crystal's structure and ground state.", "r²SCAN puts Cu's and Ag's filled d levels too high, so such a compound's gap is typically 0.6 to 1.1 eV too narrow, and can close."], "caution": "Some of these results are doubtful; see the notes after them.", "structure": {"cell": {"a": 9.576, "b": 4.198, "c": 10.783}, "sites": [["Ba", "4c", 0.2414, 0.25, 0.1772], ["Cu", "4c", 0.0555, 0.25, 0.8885], ["Cu", "4c", 0.0783, 0.25, 0.4572], ["Se", "4c", 0.341, 0.25, 0.4608], ["Se", "4c", 0.4788, 0.25, 0.8309]], "relaxed_in": "r²SCAN", "starting_structure": "a measured one from the Crystallography Open Database"}, "values": {"host_band_gap_eV": 1.69, "stable_charges": [2, 0, -1, -2], "transition_levels": [{"charges": "+2/0", "above_valence_band_eV": 0.35, "below_conduction_band_eV": 1.34}, {"charges": "0/-1", "above_valence_band_eV": 1.4, "below_conduction_band_eV": 0.28}, {"charges": "-1/-2", "above_valence_band_eV": 1.66, "below_conduction_band_eV": 0.03}], "formation_energy_with_fermi_level_at_valence_band_top_eV": {"+2": 1.92, "+1": 2.7, "0": 2.62, "-1": 4.02, "-2": 5.68}, "formation_energy_with_fermi_level_in_mid_gap_eV": 2.62, "growth_for_these_energies": {"favours_the_defect": "most", "chemical_potentials_from_elements_at_0_K_eV": {"Se": -0.48}, "in_equilibrium_with": ["elemental Cu", "solid Cu₃Se₂ from the Materials Project"]}, "unpaired_electrons": {"+2": 0, "0": 0, "-1": 1, "-2": 0}, "capture_of_a_carrier": {"charge_before": 2, "captures": "electron", "zero_phonon_line_eV": 0.91, "relaxation_energy_eV": 0.31, "mean_phonon_energy_meV": 13, "huang_rhys_factor": 23.9, "classical_barrier_to_nonradiative_capture_eV": 0.28, "emission_peak_if_radiative_eV": 0.6, "emission_width_at_300_K_eV": 0.3}}, "ground_state": {"method": "r²SCAN", "program": "our DFT code", "energy_above_hull_meV_per_atom": 1, "magnetic_order": "none"}, "notes_on_the_results": {"notes": ["Charges from +2 to −2 were calculated, in a supercell of 60 atoms whose images lie 9.6 Å apart. There, at one mean-value k-point, away from Γ, VASP relaxed 18 defect structures with PBEsol, and then, with r²SCAN, the best at each charge that the defect held. A relaxation stops, often at its first step in the second functional, once it is predicted to gain under 4 meV more in the first or 8 meV in the second, and that gain is counted. One that runs out of steps may have up to 50 meV left. The size correction (after Kumagai and Oba) uses a static permittivity of 15.8 to 17.5 by axis. Of two sites it is on the one that is lowest at a charge of +2, by 0.29 eV in PBEsol. Its other charges were started only there, and on another site its levels may differ.", "Aligned by the mean electrostatic potential, HSE06's valence-band top lies 0.58 eV below r²SCAN's, and its conduction-band bottom 0.12 eV above r²SCAN's, whose gap is 0.98 eV with the supercell's settings. Unless it is said below, a deep level stays put while those edges move, so its depth changes by that edge's shift.", "The level (+2/0) takes more than one electron at once (negative U), and there the charge +1 lies 0.43 eV higher.", "At a charge of +2, its 4 nearest Cu (at first 2.45 to 2.62 Å away) move about 0.4 Å outwards. At a charge of 0, one Cu atom nearby moves 2.5 Å, into the empty site, and then has 3 Cu at 2.41 to 2.48 Å and 3 Ba at 3.23 to 3.28 Å. At a charge of −1, with one unpaired electron and 51% of the atoms' spin on four Cu and one Se, one Cu atom nearby moves 2.5 Å, into the empty site, and then has 3 Cu at 2.35 to 2.40 Å and 3 Ba at 3.15 to 3.18 Å. At a charge of −2, one Cu atom nearby moves 2.5 Å, into the empty site, and then has 3 Cu at 2.31 to 2.37 Å and 3 Ba at 3.06 to 3.13 Å.", "At a charge of +2 the defect can capture an electron from the conduction-band bottom, which frees 0.91 eV. The atoms then move, by 4.2 amu^½ Å in mass-weighted distance, and give 0.31 eV to phonons, so the emission peaks at 0.60 eV. Of that relaxation, 0.11 eV is the correction for the cell's size, mostly for the ions' polarisation beyond it. The motion and its forces are only those within the cell. By the forces that set off that motion, the phonons' mean energy is 13 meV, and so the Huang–Rhys factor is 24. That makes the band 0.15 eV wide at half its height in the cold, and 0.30 eV at 300 K. The two states' parabolas cross 0.28 eV up, which is the classical barrier to capture without light. Any error in HSE06's gap passes into these energies. This capture is at the level (+2/+1), 0.78 eV above the valence-band top and 0.91 eV below the conduction-band bottom. That isn't among the levels above, since the state at a charge of +1 misses being stable by 0.43 eV where it comes nearest. In that state, with one unpaired electron, its 4 nearest Cu (at first 2.45 to 2.62 Å away) move by up to 0.3 Å outwards. Stiff modes rule the phonons' mean energy, so the Huang–Rhys factor is a lower bound. In our tests in GaN, this method's emission peaks were 0.15 to 0.9 eV too low.", "That near the conduction-band bottom, and at so high a charge, (−1/−2) may not lie in the gap at all, given the error of the correction for the cell's size.", "The level (+2/0) lies inside r²SCAN's own valence band, and would leave the gap if it moved with that edge to HSE06's. The level (−1/−2) lies inside r²SCAN's own conduction band, and would leave the gap if it moved with that edge to HSE06's. At a charge of 0, −1 and −2 it has in effect become Cu on Se's site beside a vacancy of Cu. No barrier to that change was calculated, so a plain vacancy may persist, with other levels. Only the nearest neighbours are listed, so longer bonds may be left out.", "The remaining notes are on the crystal's structure and ground state.", "An estimate puts this formula's other structure higher. It rests on a stored DFT result in our DFT code's r²SCAN+D3, shifted by a fit to the scale of our DFT code's r²SCAN. Only the shift depends on a structure that a learned potential relaxed."]}, "run_times": {"this_property": ["Our DFT code, r²SCAN single point (20 atoms, 24 k-points): 17 s on 4 vCPUs (AMD EPYC).", "Our DFT code, HSE06 single point (20 atoms, 63 k-points): 2.5 min on 32 vCPUs (AMD EPYC).", "Our DFT code, r²SCAN single point with band energies (20 atoms, 63 k-points, bands at 4 k-points): 33 s on 4 vCPUs (AMD EPYC).", "Our DFT code, r²SCAN DFPT Γ-point phonons, permittivity and Born charges with their ground state (20 atoms, 60 k-points, 220-point k-mesh for the density and further k-points of its own for the field's response): 11 min on 16 vCPUs (AMD EPYC).", "pydefect, finite-size charge corrections, 20 runs: 2 to 3 s each on 4 vCPUs, summing to 46 s.", "Its runs, timed or not, include those on the perfect crystal, and any on an element, but not those behind its hull of competing phases."]}}